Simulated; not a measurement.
{"formula": "CdAl2S4", "space_group": "Fd-3m", "property": "electric field gradients and quadrupole couplings", "method": {"name": "r²SCAN", "program": "dft", "known_error": "In our tests on 74 crystals, 83 quadrupole couplings of various elements lay typically 10% from the measured ones, and within 25% four times in five, though small ones can be far off."}, "notes": ["The gradients are for atoms at rest. Vzz is the tensor's principal value of largest size. A coupling is the size of eQVzz/h, for the isotope's tabulated quadrupole moment Q (Stone, IAEA, INDC(NDS)-0833, 2021).", "The remaining notes are on the crystal's structure and ground state.", "A real form can lie above another if it is made at high pressure or temperature. DFT can also misrank two forms, as r²SCAN puts rutile above anatase, and hcp Co above bcc.", "The gap in r²SCAN is typically 20 to 30% too narrow, by our tests."], "caution": "The crystal's structure or ground state is in some doubt; see the notes after the results.", "values": {"sites": {"Cd": {"Vzz_1e21_V_per_m2": 0.0}, "Al": {"Vzz_1e21_V_per_m2": -0.46, "asymmetry": 0.0, "Vzz_axis": "along ⟨111⟩", "isotope": "27Al", "quadrupole_coupling_size_MHz": 1.62, "highest_NQR_line_MHz": 0.487}, "S": {"Vzz_1e21_V_per_m2": 1.01, "asymmetry": 0.0, "isotope": "33S", "quadrupole_coupling_size_MHz": 1.69, "highest_NQR_line_MHz": 0.846}}}, "structure": {"origin_choice": 2, "cell": {"a": 10.3}, "sites": [["Cd", "8a", 0.125, 0.125, 0.125], ["Al", "16d", 0.5, 0.5, 0.5], ["S", "32e", 0.2643, 0.2643, 0.2643]], "relaxed_in": "r²SCAN", "starting_structure": "a calculated one from the Materials Project"}, "ground_state": {"method": "r²SCAN", "program": "dft", "energy_above_hull_meV_per_atom": 23, "magnetic_order": "none"}, "notes_on_the_results": {"notes": ["Among the atoms of Al, Vzz lies along 4 different directions.", "By Löwdin's projections, Al's p orbital along the axis of Vzz holds 0.56 electrons, and the two across it 0.56 each on average. These counts move charge from anions to cations, so they compare only between sites with like neighbours, and to about 0.03 electron. In our tests an imbalance of under 0.2 electron followed the gradient poorly.", "The remaining notes are on the crystal's structure and ground state.", "The crystal lies 23 meV per atom above another structure of this formula, a measured one (COD 1537364) in space group I-4."]}, "run_times": {"this_property": ["r²SCAN single point with electric field gradients (14 atoms, 5×5×5 k-mesh): 6 s on 4 vCPUs (AMD EPYC).", "r²SCAN single point (14 atoms, 5×5×5 k-mesh): 7 s on 4 vCPUs (AMD EPYC).", "Together these used 52 vCPU-seconds."]}}